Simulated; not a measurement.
{"formula": "Ba3Mg2Cu2P4", "space_group": "P-3m1", "property": "effective masses", "method": {"name": "r²SCAN without spin–orbit coupling or phonons, as the bare bands' conductivity masses, averaged over each edge's carriers at 300 K", "program": "The DFT code and BoltzTraP2 26.3.1"}, "notes": ["A carrier's mass is the harmonic mean over directions.", "The distance to the next band is the least at one k-point, among the states within 0.1 eV of the edge.", "Spin–orbit coupling splits a degenerate valence top, and can make the holes' density-of-states mass lighter."], "caution": "Some of these results are doubtful; see the notes after them.", "structure": {"cell": {"a": 4.276, "c": 16.753}, "sites": [["Ba", "1a", 0, 0, 0], ["Ba", "2c", 0, 0, 0.2706], ["Mg", "2d", "1/3", "2/3", 0.4442], ["Cu", "2d", "1/3", "2/3", 0.8645], ["P", "2d", "1/3", "2/3", 0.1353], ["P", "2d", "1/3", "2/3", 0.6018]], "relaxed_in": "r²SCAN", "starting_structure": "a calculated one, made by putting other elements into a structure from the Materials Project or the Crystallography Open Database and relaxing it with the learned potential PET-OMat"}, "values": {"electron_mass_mₑ": 0.77, "electron_masses_by_direction_mₑ": {"in the ab plane": 0.54, "along c": 5.8}, "electron_density_of_states_mass_mₑ": 2.0, "effective_density_of_conduction_states_at_300_K_per_cm3": 7.1e+19, "conduction_bottom_at": "L", "distance_to_the_next_conduction_band_eV": 0.19, "hole_mass_mₑ": 0.39, "hole_masses_by_direction_mₑ": {"in the ab plane": 0.26, "along c": 37}, "hole_density_of_states_mass_mₑ": 1.0, "effective_density_of_valence_states_at_300_K_per_cm3": 2.6e+19, "valence_top_at": "Γ", "distance_to_the_next_valence_band_eV": 0.0}, "ground_state": {"method": "r²SCAN", "program": "dft", "energy_above_hull_meV_per_atom": 8, "magnetic_order": "none"}, "notes_on_the_results": {"notes": ["Two bands meet at the valence top.", "The gap of these bands, 0.28 eV, is well under HSE06's with spin–orbit coupling, 0.70, so a light band's mass is probably too light.", "The remaining notes are on the crystal's structure and ground state.", "In r²SCAN, a gap as narrow as this crystal's is often half the real one, or less."], "on_the_method": {"known_error": "These bands' gap is far from HSE06's, which our tests don't cover, and a light band's mass can then be off by a factor of two or more."}}, "run_times": {"this_property": ["r²SCAN single point with band energies (11 atoms, 144 k-points, bands at 27 k-points): 13 s on 4 vCPUs (AMD EPYC).", "r²SCAN single point with band energies, 5 runs (11 atoms, 144 k-points): from 10 s (bands at 130 k-points) to 30 s (bands at 320 k-points) on 16 vCPUs (AMD EPYC), summing to 91 s.", "BoltzTraP2, band interpolation and Boltzmann transport (11 atoms, 7 bands, 553 irreducible k-points): 17 s on 4 vCPUs (Intel Xeon).", "Together these used 26 vCPU-minutes."]}}